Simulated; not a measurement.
{"formula": "Sr4Fe3MoO12", "space_group": "Im-3m", "property": "relaxed structure and formation energy", "method": {"name": "r²SCAN+U (U = 2.5 eV on Fe and 2.7 eV on Mo)", "program": "dft", "known_error": "On oxides and halides with a U in our tests, it missed measured formation enthalpies by 0.03 eV per atom and volumes by 1% on average. Its competing phases and elements may have used any of our builds. Put on one zero, their energies agreed within 0.13 meV per atom in nine of ten, but about one magnetic run in fifty ended in another state."}, "notes": ["A learned potential took the relaxation's first steps, and DFT finished it. No distortion of lower symmetry was looked for, except any that an order of spins or orbitals brings, so the crystal may be unstable against one.", "The hull is built from a list of measured and predicted phases of these elements, in the same method. Most of those were relaxed by a learned potential and then loosely by DFT, which in a few left the potential's cell as it was.", "The energies of the metals with a U, and of O₂, F₂ and Cl₂, each have a shift that is fitted to measured formation enthalpies.", "A label such as O1 counts that element's sites, in the structure's order.", "The formation energy is relative to fcc Sr (ferromagnetic in r²SCAN, unlike the real metal; the moments lower that metal by about 8 meV per Sr atom), Fe's fitted energy, Mo's fitted energy and O₂'s fitted energy.", "The relaxed crystal is itself among the listed phases, one from the Materials Project.", "In our tests on oxides, the gap in r²SCAN with a U missed measured ones by 0.5 eV on average, and was about as often too wide as too narrow.", "r²SCAN+U can choose the wrong magnetic order, or give one to a crystal that really has none."], "values": {"formation_energy_eV_per_atom": -2.439, "energy_above_hull_meV_per_atom": 14, "band_gap_eV": 0.52, "density_g_per_cm3": 5.54, "volume_Å3_per_atom": 12.07, "magnetic_order": "antiferromagnetic", "kind_of_order_is_decided_in_this_method": true, "net_moment_μB_per_formula_unit": 0.0, "dimensions_of_bonding": 3, "is_polar": false, "nearest_neighbours_Å": {"Mo–O": 1.89, "Fe–O": 1.96, "Sr–O": 2.77}, "neighbours": {"Sr": "12 O at 2.77 Å [SrO₁₂ cuboctahedron]", "Fe": "6 O (4 at 1.96 and 2 at 2.03 Å) [FeO₆ octahedron]", "Mo": "6 O at 1.89 Å [MoO₆ octahedron]", "O1": "2 Fe at 1.96 Å (180° apart) and 4 Sr at 2.77 Å", "O2": "1 Mo at 1.89 Å, 1 Fe at 2.03 Å (Mo–O–Fe 180°) and 4 Sr at 2.77 Å"}, "shortest_distances_of_other_pairs_Å": {"Sr–Fe": 3.4, "Sr–Mo": 3.4, "Sr–Sr": 3.92, "Fe–Fe": 3.92, "Fe–Mo": 3.92}, "lowest_mixture_of_other_formulas": [{"formula": "Sr4Fe4O11", "space_group": "Cmmm", "share_of_atoms": 0.475, "formation_energy_eV_per_atom": -2.33, "structure_is_from": "the Materials Project"}, {"formula": "SrMoO4", "space_group": "I4_1/a", "share_of_atoms": 0.3, "formation_energy_eV_per_atom": -2.678, "structure_is_from": "the Materials Project"}, {"formula": "Sr2Fe2O5", "space_group": "Ima2", "share_of_atoms": 0.225, "formation_energy_eV_per_atom": -2.415}], "energy_above_that_mixture_meV_per_atom": 14}, "structure": {"cell": {"a": 7.845}, "sites": [["Sr", "8c", 0.25, 0.25, 0.25], ["Fe", "6b", 0, 0.5, 0.5], ["Mo", "2a", 0, 0, 0], ["O", "12d", 0.25, 0, 0.5], ["O", "12e", 0.2415, 0, 0]], "relaxed_in": "r²SCAN+U (U = 2.5 eV on Fe and 2.7 eV on Mo)", "before_relaxation": {"source": "a calculated one from the Alexandria database", "space_group": "Im-3m", "cell": {"a": 7.941}, "sites": [["Sr", "8c", 0.25, 0.25, 0.25], ["Fe", "6b", 0, 0.5, 0.5], ["Mo", "2a", 0, 0, 0], ["O", "12d", 0.25, 0, 0.5], ["O", "12e", 0.2426, 0, 0]]}}, "notes_on_the_results": {"notes": ["Through its 12 O, Sr shares faces with 6 Sr, 6 Fe and 2 Mo, and corners with 12 Sr. Through its 6 O, Fe shares faces with 8 Sr, and corners with 4 Fe (Fe–O–Fe 180°) and 2 Mo. Through its 6 O, Mo shares faces with 8 Sr, and corners with 6 Fe.", "Another structure of this formula, one from the Materials Project in space group P4/mmm, lies 6 meV per atom below the crystal. That structure has a formation energy of −2.446 eV per atom and 12.1 Å³ per atom, and is listed with 20 atoms in its primitive cell. On its own mesh of k-points, that structure's gap is 0.3 eV in r²SCAN+U (a full calculation may find another magnetic order, and a gap that differs by about 1 eV).", "In its magnetic order, a distortion strains the crystal by up to 1.0% and shifts atoms by up to 0.05 Å, which is averaged out in the structure that is given. Before that averaging, 2/3 of Fe has 6 O (2 at 1.98 and 4 at 2.01 Å) and 1/3 has 6 O (4 at 1.90 and 2 at 2.07 Å).", "Occupations of the d shells' natural orbitals, out of 1 for each spin, with U = 2.5 eV on Fe and 2.7 eV on Mo: 2/3 of Fe, majority 1.00 × 3, 0.99, 0.96 and minority 0.29, 0.22, 0.12 × 2, 0.11; 1/3 of Fe, majority 1.00 × 3, 0.99, 0.80 and minority 0.32, 0.23, 0.16 × 3; Mo, majority 0.43, 0.41, 0.39 × 2, 0.38 and minority 0.42, 0.40, 0.39 × 3.", "Whether the band gap is direct is left open, since the calculated cell, of 40 atoms, is nearly 8 copies of a smaller one, whose bands it folds together."]}, "run_times": {"relaxation_and_ground_state": ["The learned potential PET-OMat, first guess at the structure, which DFT may not use (20 atoms): 19 s on 4 vCPUs (AMD EPYC).", "r²SCAN+U single point, 7 runs (20 atoms): from 9 s (5×5×5 k-mesh, light settings) to 19 s (5×5×5 k-mesh, spin-polarised, light settings) on 4 vCPUs (AMD EPYC), summing to 1.8 min.", "r²SCAN+U single point, 5 runs (spin-polarised): from 11 s (40 atoms, 54 k-points, light settings) to 25 s (40 atoms, 5×5×5 k-mesh) on 16 vCPUs (AMD EPYC), summing to 88 s.", "r²SCAN+U search for the lowest filling of the orbitals (20 atoms, 3×3×3 k-mesh, spin-polarised, light settings): 12 s on 4 vCPUs (AMD EPYC).", "r²SCAN+U relaxation, 3 runs (spin-polarised): from 15 s (20 atoms, 6×6×6 k-mesh, 4 steps) to 43 s (20 atoms, 6×6×6 k-mesh, 8 steps) on 16 vCPUs, summing to 1.7 min.", "r²SCAN+U single point with band energies, 2 runs (40 atoms, 5×5×5 k-mesh, spin-polarised): 25 s (bands at 13 k-points) and 59 s (bands at 54 k-points) on 16 vCPUs (AMD EPYC).", "Together these used 82 vCPU-minutes."]}}